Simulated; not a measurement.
{"formula": "C13H14ClN3O3Pt", "space_group": "P-1", "property": "Bader charges", "method": {"name": "r²SCAN+rVV10, with Bader's analysis of the density", "program": "our DFT code", "known_error": "In our tests on over 100 crystals, our DFT code's and VASP's mean charges of an element differed by 0.01 e in the median, and by about 0.3 e at most, in perchlorates, where our DFT code's match a calculation with all the electrons."}, "notes": ["Sites are numbered by element in the order of the structure's list, and are given only where an element's atoms differ by 0.05 e or more.", "A Bader charge is not an oxidation state: in a salt it's usually smaller, and in an alloy it also counts how the atoms share the space.", "Our own script averages the atoms' charges, and gives any maximum of the density on a bond between two like atoms of a non-metal or metalloid to those atoms.", "The values leave out spin–orbit coupling.", "The remaining notes are on the crystal's structure and ground state.", "In a crystal of molecules, the gap in r²SCAN+rVV10 was typically 35 to 45% narrower than by G₀W₀ in our tests."], "structure": {"cell": {"a": 8.419, "b": 8.541, "c": 10.289, "alpha": 66.91, "beta": 90.03, "gamma": 86.12}, "sites": [["N", "2i", 0.0777, 0.4491, 0.2189], ["N", "2i", 0.1668, 0.3381, 0.0595], ["N", "2i", 0.2424, 0.4852, 0.0011], ["H", "2i", 0.001, 0.9242, 0.7981], ["H", "2i", 0.0057, 0.4535, 0.6381], ["H", "2i", 0.0907, 0.1409, 0.867], ["H", "2i", 0.1595, 0.9446, 0.5883], ["H", "2i", 0.1597, 0.7039, 0.5045], ["H", "2i", 0.1771, 0.2503, 0.0121], ["H", "2i", 0.2462, 0.0283, 0.9369], ["H", "2i", 0.2662, 0.2807, 0.6327], ["H", "2i", 0.2964, 0.4443, 0.4622], ["H", "2i", 0.3391, 0.4112, 0.8504], ["H", "2i", 0.3317, 0.9618, 0.3824], ["H", "2i", 0.4626, 0.3167, 0.5689], ["H", "2i", 0.4803, 0.9631, 0.1753], ["H", "2i", 0.4964, 0.5557, 0.6745], ["Pt", "2i", 0.2084, 0.6356, 0.1008], ["C", "2i", 0.006, 0.8246, 0.7579], ["C", "2i", 0.0088, 0.5619, 0.6675], ["C", "2i", 0.0794, 0.3191, 0.1739], ["C", "2i", 0.092, 0.8345, 0.6418], ["C", "2i", 0.0935, 0.7004, 0.5955], ["C", "2i", 0.3302, 0.511, 0.8914], ["C", "2i", 0.3376, 0.3166, 0.5386], ["C", "2i", 0.4038, 0.0664, 0.3252], ["C", "2i", 0.4094, 0.2021, 0.3693], ["C", "2i", 0.4142, 0.6598, 0.8236], ["C", "2i", 0.4187, 0.7986, 0.8669], ["C", "2i", 0.487, 0.067, 0.2102], ["C", "2i", 0.4991, 0.3363, 0.2957], ["O", "2i", 0.1973, 0.1454, 0.901], ["O", "2i", 0.3194, 0.1915, 0.4822], ["O", "2i", 0.3424, 0.8137, 0.9748], ["Cl", "2i", 0.1642, 0.8058, 0.2266]], "relaxed_in": "r²SCAN+rVV10", "starting_structure": "a measured one from the Crystallography Open Database"}, "values": {"mean_charges_e": {"N": -0.98, "H": 0.19, "Pt": 0.84, "C": 0.28, "O": -1.18, "Cl": -0.57}, "charges_of_unlike_sites_e": {"N1": -1.25, "N2": -0.9, "N3": -0.8, "H1": 0.1, "H2": 0.1, "H3": 0.59, "H4": 0.11, "H5": 0.08, "H6": 0.56, "H7": 0.63, "H8": 0.07, "H9": 0.03, "H10": 0.11, "H11": 0.07, "H12": 0.02, "H13": 0.08, "H14": 0.05, "C1": 0.01, "C2": 0.45, "C3": 1.01, "C4": -0.01, "C5": 0.0, "C6": 0.57, "C7": 0.46, "C8": -0.01, "C9": 0.51, "C10": 0.03, "C11": 0.64, "C12": -0.01, "C13": -0.02, "O1": -1.24, "O2": -1.16, "O3": -1.14}, "mean_basin_volumes_Å3": {"N": 10.7, "H": 5.7, "Pt": 21.0, "C": 9.6, "O": 16.1, "Cl": 29.9}}, "ground_state": {"method": "r²SCAN+rVV10", "program": "our DFT code", "energy_above_hull_meV_per_atom": 241, "magnetic_order": "none"}, "run_times": {"this_property": ["Our DFT code, r²SCAN+rVV10 single point with Bader charges (70 atoms, 75 k-points): 48 s on 16 vCPUs (AMD EPYC)."]}}